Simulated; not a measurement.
{"reaction": "MnCp(CO)2(py) → MnCp(CO)(py) + CO", "what": "Loss of CO from dicarbonyl(cyclopentadienyl)(pyridine)manganese as a neutral molecule, in the gas", "ligands": {"Cp": "cyclopentadienyl", "CO": "carbonyl", "py": "pyridine"}, "about": "Each species is calculated as one uncharged molecule in vacuum, in its lowest form found, whatever its form in a real solid, liquid or vapour. Molecules are chosen to fill series, and some have never been made.", "series": ["Loss of CO from MnCp(CO)2Z (Z neutral) as a neutral molecule, in the gas"], "method": {"program": "The DFT code, in Gaussian basis sets, with all electrons and scalar relativity (X2C).", "structures": "Shapes, conformers and spins were searched with the learned potential OrbMol-v2. The lowest few of each spin were then relaxed in PBE0-D3(BJ), which also gave the harmonic vibrations. That used x2c-TZVPPall on C and H, and the energies' basis on other atoms.", "energies": "Single points on those structures, each with a search for lower electronic states, in x2c-TZVPPall (quadruple zeta from K on) with added diffuse functions, and with no counterpoise correction. Open shells are unrestricted, and so is a singlet where that lowers it. Each species has the spin that is lowest in ωB97M-V, which is the main method. ωB97M(2) is a double hybrid. Its second-order term can fail badly for a partly filled d shell, above all in the first row.", "CCSD(T)": "On restricted Hartree–Fock orbitals, in x2c-TZVPPall, plus MP2's change on going to x2c-QZVPPall with added diffuse functions. Hf to Hg instead have cc-pwCVTZ-PP and cc-pwCVQZ-PP, with core potentials. The valence is correlated, with any shells just under it, and the rest is frozen. It isn't extrapolated to a complete basis.", "thermal_terms": "An ideal gas at 1 bar, of rigid rotors with PBE0-D3(BJ)'s unscaled harmonic vibrations. The entropy of modes under about 100 cm⁻¹ is damped by Grimme's formula. Only one conformer counts, so entropies and free energies of floppy molecules are rough. All the methods share these terms, and the spin–orbit shift.", "charges_and_bond_orders": "Intrinsic charges and spin populations come from the DFT code's own form of intrinsic atomic orbitals, and bond orders are Wiberg–Mayer indices in similar orbitals.", "spin_orbit_coupling": "Only degenerate radicals' first-order lowering is counted, from their PBE0 orbitals, or for a free atom from the DFT code's built-in PBE atom."}, "check_against_measurements": "On 25 measured binding enthalpies of neutral ligands (mostly CO on transition metals, and amines and ethers on group 13), ωB97M-V is off by a mean of 13 kJ/mol (12%), and misses the marks that were set beforehand. Its changes between like molecules are 52% off, and 23 of the 27 clear ones have the right sign. The other methods' mean errors are PBE0-D3(BJ) 14% (a miss), r²SCAN-D4 17% (a miss), ωB97M(2) 27% (a miss), CCSD(T) 9.9% on 18. CCSD(T)'s leaves out 2 cases with a free Cu atom or opposed spins, withheld by a rule made after this check showed that such values can be far off.", "check_of_the_search": "Of 139 random reactions that were searched again, with 2.5 times the effort and other random starts, 0 of 263 species and 2 of 32 saddles came out over 4 kJ/mol lower. The largest fall in a barrier was 41 kJ/mol (13%). The reaction enthalpies moved by a mean of 0.1 kJ/mol (0.04%). That leaves out 1 whose repeat hadn't ended.", "doubts": ["Some of these results are doubtful; see the notes after them."], "products_less_reactants": {"enthalpy_at_298_K_kJ_per_mol": {"ωB97M-V": 143.1, "PBE0-D3(BJ)": 153.3, "r²SCAN-D4": 195.5, "ωB97M(2)": 267.3, "CCSD(T)": 183.0}, "agreement": "The 5 values agree on its sign. They span 124 kJ/mol, or 87% of ωB97M-V's.", "its_parts_kJ_per_mol": {"ωB97M-V electronic energy": 154.2, "spin–orbit shift": 0.0, "PBE0-D3(BJ) zero-point energy": -16.2, "heating to 298 K": 5.1}, "PBE0-D3(BJ)_entropy_at_298_K_J_per_mol_K": 184, "ωB97M-V_Gibbs_energy_at_1_bar_kJ_per_mol": {"298 K": 88, "500 K": 51, "700 K": 13}, "D3(BJ)_dispersion's_part_of_PBE0's_value_kJ_per_mol": 15.7}, "the_broken_bond_in_PBE0-D3(BJ)": {"ligand": "CO", "distances_Å": {"Mn–C": 1.762}, "bond_order": 1.12, "relaxed_force_constant_N_per_m": 338, "ligand's_intrinsic_charge_e": -0.19, "ligand's_Bader_charge_e": -0.33, "electronic_energy_to_part_the_unrelaxed_fragments_kJ_per_mol": 214, "their_relaxation_afterwards_kJ_per_mol": {"the rest": -45, "the ligand": -5}}, "ceilings_on_the_rate": {"method": "A rough ceiling, as no path was searched: the equilibrium constant, times the rate at which the two products would rejoin if every collision of hard spheres 5 Å across did so, and at most kT/h. A barrier to rejoining, a change of spin or the need to line up makes the real rate lower, perhaps by powers of ten. It's the forward rate alone, in the high-pressure limit, so a small molecule at a reactor's pressure can be far slower, and a surface far faster. The rates aren't checked against measurements, and an error of 10 kJ/mol changes one 8-fold at 300 °C. The methods share their entropies, whose error can be tenfold too, and isn't in the spread.", "200 °C": {"log10_of_the_rate_per_s": {"ωB97M-V": 3.7, "PBE0-D3(BJ)": 2.6, "r²SCAN-D4": -2.1, "ωB97M(2)": -10.0, "CCSD(T)": -0.7}, "spread_across_methods_in_powers_of_ten": 13.7, "in_ωB97M-V": {"set_by": "the products' parting", "ΔH_kJ_per_mol": 143, "log10_of_the_prefactor_of_exp(−ΔH/RT)_per_s": 19.5}}, "300 °C": {"log10_of_the_rate_per_s": {"ωB97M-V": 6.5, "PBE0-D3(BJ)": 5.5, "r²SCAN-D4": 1.7, "ωB97M(2)": -4.9, "CCSD(T)": 2.8}, "spread_across_methods_in_powers_of_ten": 11.3, "in_ωB97M-V": {"set_by": "the products' parting", "ΔH_kJ_per_mol": 143, "log10_of_the_prefactor_of_exp(−ΔH/RT)_per_s": 19.5}}, "400 °C": {"log10_of_the_rate_per_s": {"ωB97M-V": 8.4, "PBE0-D3(BJ)": 7.6, "r²SCAN-D4": 4.3, "ωB97M(2)": -1.3, "CCSD(T)": 5.3}, "spread_across_methods_in_powers_of_ten": 9.6, "in_ωB97M-V": {"set_by": "the products' parting", "ΔH_kJ_per_mol": 142, "log10_of_the_prefactor_of_exp(−ΔH/RT)_per_s": 19.4}}}, "species": [{"species": "MnCp(CO)2(py)", "name": "dicarbonyl(cyclopentadienyl)(pyridine)manganese", "formula": "C12H10MnNO2", "spin": "singlet", "spins_tried": ["singlet", "triplet", "quintet"], "starts_relaxed": {"by the learned potential": 74, "by DFT, until clearly higher": 6}, "in_PBE0-D3(BJ)": {"bonds_to_the_centre": [{"ligand": "Cp", "count": 1, "binds": "by 5 of its 5 possible donor atoms", "distances_Å": {"Mn–C": [2.106, 2.111, 2.145, 2.151, 2.162]}, "sum_of_those_bonds'_orders": 1.28, "ligand's_intrinsic_charge_e": -0.4}, {"ligand": "CO", "count": 2, "distances_Å": {"Mn–C": 1.761}, "bond_order": 1.12, "relaxed_force_constant_N_per_m": 338, "ligand's_intrinsic_charge_e": -0.19}, {"ligand": "py", "count": 1, "distances_Å": {"Mn–N": 2.018}, "bond_order": 0.4, "relaxed_force_constant_N_per_m": 151, "ligand's_intrinsic_charge_e": 0.17}], "angles_degrees": {"C–Mn–C": [92], "C–Mn–Cp": [123, 124], "C–Mn–N": [94, 95], "Cp–Mn–N": [121]}, "centre's_charge_e": {"intrinsic": 0.61, "Bader": 0.98}, "dipole_moment_D": 5.73, "highest_filled_level_eV": -5.56, "orbital_gap_eV": 3.91, "zero_point_energy_kJ_per_mol": 510.8, "entropy_at_298_K_J_per_mol_K": 490, "strongest_harmonic_infrared_bands_[cm⁻¹,km/mol]": [[616, 61], [693, 53], [715, 42], [1997, 1028], [2050, 991]], "atoms_Å": "Mn 0.000 0.000 0.000; C 1.609 -0.841 -1.076; C 2.093 0.140 -0.185; C 1.792 -0.276 1.146; C 1.124 -1.518 1.053; C 1.004 -1.878 -0.304; H 1.691 -0.815 -2.151; H 2.606 1.047 -0.463; H 2.052 0.246 2.053; H 0.724 -2.077 1.885; H 0.552 -2.778 -0.689; C -0.130 1.756 0.016; O -0.156 2.909 0.003; C -1.070 -0.120 -1.394; O -1.716 -0.214 -2.345; C -2.387 -1.231 1.215; C -3.349 -1.505 2.168; C -3.378 -0.756 3.332; C -2.432 0.243 3.488; C -1.504 0.453 2.487; N -1.467 -0.269 1.360; H -2.338 -1.793 0.292; H -4.065 -2.295 1.988; H -4.122 -0.942 4.096; H -2.408 0.865 4.373; H -0.755 1.228 2.572"}}, {"species": "MnCp(CO)(py)", "name": "carbonyl(cyclopentadienyl)(pyridine)manganese", "formula": "C11H10MnNO", "spin": "triplet", "⟨S²⟩_in_ωB97M-V": 2.08, "spins_tried": ["singlet", "triplet", "quintet"], "electronic_energies_of_other_low_spins_over_this_one_kJ_per_mol": {"quintet": {"ωB97M-V": 10.7, "PBE0-D3(BJ)": 17.3, "r²SCAN-D4": 66.7, "ωB97M(2)": 121.1}, "broken-symmetry singlet (a mixture of spins, with ⟨S²⟩ = 0.91 in ωB97M-V)": {"ωB97M-V": 36.3, "PBE0-D3(BJ)": 38.1, "r²SCAN-D4": 22.2, "ωB97M(2)": 17.0}}, "starts_relaxed": {"by the learned potential": 102, "by DFT, until clearly higher": 6}, "in_PBE0-D3(BJ)": {"bonds_to_the_centre": [{"ligand": "Cp", "count": 1, "binds": "by 5 of its 5 possible donor atoms", "distances_Å": {"Mn–C": [2.167, 2.168, 2.208, 2.21, 2.21]}, "sum_of_those_bonds'_orders": 1.02, "ligand's_intrinsic_charge_e": -0.57}, {"ligand": "CO", "count": 1, "distances_Å": {"Mn–C": 1.771}, "bond_order": 1.24, "relaxed_force_constant_N_per_m": 328, "ligand's_intrinsic_charge_e": -0.31}, {"ligand": "py", "count": 1, "distances_Å": {"Mn–N": 1.971}, "bond_order": 0.45, "relaxed_force_constant_N_per_m": 158, "ligand's_intrinsic_charge_e": 0.07}], "angles_degrees": {"C–Mn–Cp": [129], "C–Mn–N": [99], "Cp–Mn–N": [133]}, "centre's_charge_e": {"intrinsic": 0.81, "Bader": 1.0}, "centre's_intrinsic_spin_population": 2.35, "dipole_moment_D": 5.44, "highest_filled_level_eV": -4.56, "orbital_gap_eV": 2.98, "zero_point_energy_kJ_per_mol": 481.1, "entropy_at_298_K_J_per_mol_K": 476, "strongest_harmonic_infrared_bands_[cm⁻¹,km/mol]": [[558, 85], [803, 62], [1041, 118], [1655, 138], [1978, 1504]], "atoms_Å": "Mn 0.000 0.000 0.000; C 1.368 0.477 1.612; C 1.292 -0.930 1.533; C 1.748 -1.325 0.251; C 2.158 -0.163 -0.447; C 1.909 0.956 0.377; H 1.100 1.087 2.460; H 0.919 -1.590 2.302; H 1.802 -2.338 -0.118; H 2.560 -0.137 -1.449; H 2.115 1.987 0.138; C -1.062 1.414 0.089; O -1.702 2.376 0.186; C -2.051 -2.023 -0.366; C -2.870 -2.911 -1.032; C -2.826 -2.970 -2.416; C -1.950 -2.122 -3.076; C -1.161 -1.261 -2.343; N -1.198 -1.202 -1.001; H -2.066 -1.947 0.714; H -3.537 -3.545 -0.462; H -3.459 -3.654 -2.965; H -1.874 -2.120 -4.156; H -0.470 -0.582 -2.827"}}, {"species": "CO", "name": "carbon monoxide", "formula": "CO", "smiles": "[C-]#[O+]", "spin": "singlet"}], "notes_on_the_results": {"doubts": ["ωB97M-V's reaction energy is 40 kJ/mol below CCSD(T)'s 194 (both electronic), so the main value is unsure.", "The reaction energy by ωB97M(2) lies 72 kJ/mol outside the range of ωB97M-V, PBE0-D3(BJ) and r²SCAN-D4. Either side may be wrong, as where one determinant describes a species badly.", "In ωB97M-V the quintet of MnCp(CO)(py) is only 11 kJ/mol higher, which is too little to be sure of its spin."]}, "run_times": ["search over shapes, conformers and spins, with the learned potential OrbMol-v2, 3 runs (2 to 26 atoms): 11 to 709 s each on 4 vCPUs (AMD EPYC, Intel Xeon).", "PBE0-D3(BJ) relaxations and vibrations, in the DFT code, 2 runs (24 to 26 atoms): 3,763 to 4,397 s each on 16 vCPUs (AMD EPYC, Intel Xeon).", "single points in four functionals, with PBE0's charges and bond orders, in the DFT code, 4 runs (24 to 26 atoms): 446 to 885 s each on 16 vCPUs (AMD EPYC).", "PBE0-D3(BJ) relaxations and vibrations, in the DFT code (2 atoms): 6 s on 4 vCPUs (AMD EPYC).", "single points in four functionals, with PBE0's charges and bond orders, in the DFT code (2 atoms): 9 s on 4 vCPUs (AMD EPYC).", "CCSD(T) in a triple-zeta basis, and MP2 in a quadruple-zeta one, in the DFT code, 2 runs (24 to 26 atoms): 107 to 405 s each on one H200.", "CCSD(T) in a triple-zeta basis, and MP2 in a quadruple-zeta one, in the DFT code (2 atoms): 3 s on 4 vCPUs (AMD EPYC).", "PBE0-D3(BJ) single points of the two unrelaxed fragments, in the DFT code (24 atoms): 55 s on 8 vCPUs (AMD EPYC)."]}